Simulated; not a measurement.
{"formula": "Rb2CuVS4", "space_group": "Fddd", "property": "relaxed structure and ground state", "method": {"name": "r²SCAN+D4", "program": "dft", "in_general": "The crystal is relaxed with density functional theory in a plane-wave PAW code, using r²SCAN+D4, with spin. That is r²SCAN, a meta-GGA functional, with the D4 correction for dispersion forces. DFT starts from a learned potential's guess (PET-MAD or PET-OMat) where that lies near the starting structure, and from the starting structure too where the guess goes far. A few collinear magnetic orders are tried wherever a moment survives, and the relaxation keeps the starting symmetry unless such an order lowers it. All this is at 0 K, for perfectly ordered crystals, without zero-point energy, spin–orbit coupling or a Hubbard U. D4 adds an attraction between pairs of atoms, whose strength goes by their elements, their numbers of neighbours and their estimated charges, and a term for triples. For many elements the pairs' strength can change abruptly with the number of neighbours, which put steps of up to 40 meV per atom in the energies of their measured crystals as we scaled the cells. Such steps turned up with Be, Na, Mg, K, Ca, Cr, Mn, Fe, Co, Ni, Rb, Sr, Tc, Ru, Pd, In, Sn, Cs, Ba, Eu, Re, Os, Tl and Pb, though seldom with some of them. Smaller ones, of up to about 7 meV per atom, also turned up with some of the other elements, most often Mo and W."}, "notes": ["The dispersion term of r²SCAN+D4 can change abruptly with an atom's number of neighbours. As we scaled measured crystals' cells, this put steps of up to 11 meV per atom in the energies of some with Rb. We didn't check this crystal or its elements' references for such a step. One could make its cell and energy wrong."], "structure": {"origin_choice": 2, "cell": {"a": 5.412, "b": 13.312, "c": 23.358}, "sites": [["Rb", "16g", 0.125, 0.125, 0.4466], ["Cu", "8a", 0.125, 0.125, 0.125], ["V", "8b", 0.125, 0.125, 0.625], ["S", "32h", 0.107, 0.2808, 0.9281]], "relaxed_in": "r²SCAN+D4", "starting_structure": "a measured one from the Crystallography Open Database", "before_relaxation": {"space_group": "Fddd", "origin_choice": 2, "cell": {"a": 5.448, "b": 13.31, "c": 23.431}, "sites": [["Rb", "16g", 0.125, 0.125, 0.4469], ["Cu", "8a", 0.125, 0.125, 0.125], ["V", "8b", 0.125, 0.125, 0.625], ["S", "32h", 0.105, 0.2802, 0.9284]]}}, "values": {"volume_Å3_per_atom": 26.3, "density_g_per_cm3": 3.27, "formation_energy_eV_per_atom": -1.199, "band_gap_eV": 1.46, "least_direct_gap_eV": 1.74, "magnetic_order": "none"}, "measured": ["Measured at 293 K: a = 5.448 Å, b = 13.310 Å and c = 23.431 Å (Rumpf et al., European Journal of Solid State and Inorganic Chemistry 34, 1187, 1997; COD 4030899). The relaxed volume is 1.0% smaller. In the measured cell, the relaxed fractional coordinates put every atom within 0.02 Å of its measured place."], "notes_on_the_results": {"notes": ["Relaxed Rb₂CuVS₄: space group Fddd, 16 atoms in the primitive cell, 26.30 Å³ per atom, 3.27 g/cm³", "Neighbours: Rb has 8 S at 3.36 to 3.58 Å. Cu has 4 S at 2.28 Å and 2 V at 2.71 Å [CuS₄ tetrahedron, angles 101 to 114°]. V has 4 S at 2.17 Å and 2 Cu at 2.71 Å [VS₄ tetrahedron]. S has 1 V at 2.17 Å, 1 Cu at 2.28 Å (V–S–Cu 75°) and 4 Rb at 3.36 to 3.58 Å. The shortest Rb–Cu distance is 3.96 Å and Rb–V 3.96 Å.", "Formation energy: −1.199 eV per atom, from bcc Rb (space group Im-3m), fcc Cu (space group Fm-3m), bcc V (space group Im-3m) and orthorhombic S₈ (space group Fddd).", "Magnetism: no moments survive from a start with parallel spins.", "Band gap (r²SCAN+D4): 1.46 eV, indirect, from a point near k = (0.51, 0, 0.25) to a point near k = (0, 0, 0.5). The least direct gap is 1.74 eV, at a point near k = (0.46, 0, 0). Here k is in the reciprocal axes of the conventional cell."]}, "run_times": {"this_calculation": ["r²SCAN+D4 single point (16 atoms, 20 k-points, spin-polarised): 14 s on 4 vCPUs (AMD EPYC).", "r²SCAN+D4 single point (16 atoms, 160 k-points): 12 s on 16 vCPUs (Intel Xeon).", "r²SCAN+D4 relaxation (16 atoms, 20 k-points, 5 steps): 14 s on 4 vCPUs (AMD EPYC).", "r²SCAN+D4 single point with band energies (16 atoms, 20 k-points, bands at 44 k-points): 7 s on 16 vCPUs (AMD EPYC).", "r²SCAN+D4 single point with band energies, 2 runs (16 atoms, 20 k-points): 8 s (bands at 7 k-points) and 15 s (bands at 28 k-points) on 4 vCPUs (AMD EPYC).", "Together these used 8.5 vCPU-minutes."]}}